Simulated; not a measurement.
{"material": "amorphous Si₁₀Te₅₀S₄₀", "nominal_atomic_percent": {"S": 40.0, "Si": 10.0, "Te": 50.0}, "how_its_cells_were_made": "A learned potential (a NEP) cooled 6 melts of about 100 atoms (starting temperature 1200 K) at 0.7 K/ps, under 0.3 GPa, and another, PET-MAD, annealed them. VASP, in r²SCAN+rVV10 without spin, then relaxed each glass's atoms and volume at 0 K. The melts were cooled under a load, which was chosen to bring six trial glasses near their measured densities. So fast a quench leaves more disorder than a real glass has, and the composition may really crystallise or unmix.", "cell": "Number 5 of 6. One cell's values scatter about the glass's.", "atoms_in_the_cell": {"S": 40, "Si": 10, "Te": 50}, "structure": {"method": "A learned potential's quench, last relaxed in r²SCAN+rVV10 by our DFT code.", "cubic_cell_side_angstrom": 14.612, "positions_angstrom": {"S": [[4.56, 3.39, 4.0], [6.46, 0.14, 13.85], [13.11, 13.44, 7.79], [13.54, 7.07, 0.12], [8.83, 3.97, 13.03], [9.57, 6.83, 4.84], [1.18, 12.72, 12.35], [14.06, 3.59, 0.44], [2.15, 2.77, 9.42], [11.03, 3.58, 5.03], [12.17, 6.35, 6.93], [2.43, 4.87, 12.22], [0.69, 7.67, 7.64], [11.26, 9.85, 0.67], [2.95, 13.87, 9.47], [1.29, 6.35, 2.79], [2.44, 7.64, 0.03], [12.91, 3.61, 9.38], [10.16, 13.71, 0.02], [1.09, 2.56, 3.31], [4.85, 6.48, 2.42], [3.86, 0.97, 1.76], [3.25, 4.18, 0.79], [5.01, 2.69, 11.62], [3.99, 5.13, 9.0], [14.27, 13.89, 4.32], [9.63, 2.36, 9.52], [2.15, 1.49, 12.82], [13.62, 12.8, 0.47], [11.02, 0.08, 5.4], [12.65, 5.97, 3.39], [0.03, 9.58, 1.87], [12.24, 12.21, 11.71], [7.55, 12.39, 9.14], [6.76, 3.73, 1.33], [7.84, 3.15, 10.01], [3.69, 8.08, 11.19], [14.06, 1.81, 6.31], [2.81, 0.66, 5.25], [13.84, 9.92, 13.05]], "Si": [[13.9, 12.09, 13.11], [13.21, 9.18, 0.32], [2.93, 2.91, 11.45], [11.41, 5.69, 5.1], [4.93, 4.35, 2.1], [0.76, 1.07, 4.79], [2.97, 6.18, 1.47], [0.66, 7.65, 1.23], [13.05, 14.53, 6.0], [3.13, 1.89, 3.51]], "Te": [[10.27, 3.77, 0.72], [13.78, 0.72, 0.43], [10.89, 4.35, 8.39], [1.58, 10.64, 4.99], [1.03, 0.66, 9.36], [3.43, 8.53, 5.08], [9.38, 9.36, 8.51], [6.2, 9.49, 0.53], [0.53, 5.36, 6.86], [8.24, 11.39, 0.44], [11.25, 0.34, 2.94], [14.41, 1.01, 12.14], [11.47, 11.49, 7.59], [9.09, 14.47, 12.75], [2.43, 12.35, 7.5], [8.07, 7.9, 12.11], [8.31, 6.83, 7.86], [6.7, 3.83, 7.82], [3.79, 12.0, 2.86], [9.14, 13.1, 7.37], [8.18, 11.57, 12.19], [10.68, 8.78, 2.88], [11.53, 14.41, 11.03], [12.34, 3.21, 13.51], [7.23, 0.17, 9.75], [7.26, 5.58, 13.74], [6.45, 0.09, 6.17], [14.08, 9.05, 6.1], [8.02, 2.4, 5.94], [5.43, 11.47, 11.66], [6.46, 9.71, 3.92], [2.16, 13.85, 1.54], [2.21, 10.64, 11.45], [4.61, 8.93, 7.49], [12.33, 3.53, 2.89], [0.87, 10.64, 9.06], [6.51, 7.15, 9.95], [8.27, 5.41, 3.19], [4.31, 11.45, 0.08], [5.21, 0.07, 11.93], [13.32, 5.2, 11.26], [3.23, 5.0, 6.67], [2.36, 6.43, 10.33], [8.88, 7.21, 1.06], [8.61, 1.2, 2.65], [6.62, 10.65, 6.63], [11.57, 8.85, 10.22], [10.82, 6.54, 11.54], [8.95, 10.98, 3.61], [6.9, 13.83, 3.5]]}}, "density": {"method": "The volume that VASP's r²SCAN+rVV10 gave after the learned potential's quench.", "known_error": "It was about 4% under the measured density in 32 chalcogenide glasses and films.", "g_per_cm3": 4.23}, "thermal_conductivity": {"method": "Calculated by the harmonic theory of Allen and Feldman, in r²SCAN+rVV10 without spin, by our plane-wave PAW DFT code. That relaxed the cell's atoms again at its volume, to 0.003 eV/Å, and found its force constants by perturbation theory, at 300 eV and Γ. They were interpolated to 4×4×4 wavevectors. The long-ranged forces of the Born charges are left out in this cell, where the filled and empty levels at that k-point, which may be a defect's, lie within 0.5 eV, and the levels there are smeared by 0.05 eV. A mode's diffusivity sums its couplings to the others by the heat flux, and we gave that sum's delta function a Gaussian's standard deviation of 0.42 meV, which is four spacings of the lower half of the modes. The modes have Bose–Einstein statistics, and the structure is frozen at every temperature. Anharmonicity, the long free paths of sound waves, any electrons' heat and a film's interfaces are left out.", "known_error": "It usually reads low, and it failed its check on changes. For about 35 chalcogenide glasses and films at room temperature, it gave a median of about 0.75 of the measured value, and 0.6 to 1.15 for eight in ten. Most bulk selenides read about 0.7, as did Ge₂Sb₂Te₅, the best-measured film, while one laboratory's films and two Te-rich glasses mostly read high. It followed the changes among bulk Ge–Ga–Se glasses, but among like tellurides it did worse than assuming none. Other temperatures are unchecked, and many such glasses soften or crystallise below 600 K.", "at_300_k_w_per_m_k": 0.146, "along_x_y_and_z_at_300_k_w_per_m_k": [0.165, 0.146, 0.128], "by_temperature_w_per_m_k": {"100 K": 0.133, "150 K": 0.14, "200 K": 0.143, "250 K": 0.145, "300 K": 0.146, "400 K": 0.147, "500 K": 0.147, "600 K": 0.148}}, "run_times": ["r²SCAN+rVV10 relaxation, perturbation theory and Allen–Feldman sums in our DFT code (100 atoms): 720 s on 16 vCPUs (AMD EPYC)."]}